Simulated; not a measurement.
{"formula": "NiSn", "space_group": "P6_3/mmc", "property": "relaxed structure and formation energy", "method": {"name": "r²SCAN", "program": "dft", "known_error": "On alloys and other crystals with few anions or none in our tests, it missed measured formation enthalpies by 0.05 eV per atom and volumes by 1.5% on average. Its competing phases and elements may have used any of our builds. Put on one zero, their energies agreed within 0.13 meV per atom in nine of ten, but about one magnetic run in fifty ended in another state."}, "notes": ["A learned potential took the relaxation's first steps, and DFT finished it. No distortion of lower symmetry was looked for, except any that an order of spins or orbitals brings, so the crystal may be unstable against one.", "The values with spin–orbit coupling rest on a further run, with no atom moved. All the others leave it out.", "The hull is built from a list of measured and predicted phases of these elements, in the same method. Most of those were relaxed by a learned potential and then loosely by DFT, which in a few left the potential's cell as it was.", "In our tests the cohesive energies of 22 transition metals missed by 0.4 eV per atom on average, and a compound carries its elements' errors in proportion.", "The states at the Fermi level are averaged over about 0.1 eV.", "The formation energy is relative to ferromagnetic fcc Ni and grey Sn.", "r²SCAN puts grey tin, the reference for Sn, about 0.1 eV per atom too far below white tin, the metal (against the real difference in Mehl et al., arXiv:2010.07168). So a metal's formation energy can be about 0.1 eV too high for each Sn atom, as our fit to measured intermetallics also finds, with a wide scatter. That changes its energy above the hull only where elemental Sn is a competing phase."], "values": {"formation_energy_eV_per_atom": -0.21, "energy_above_hull_meV_per_atom": 0, "cohesive_energy_eV_per_atom": 4.17, "band_gap_eV": 0.0, "states_at_fermi_level_per_eV_per_atom": 0.48, "unenhanced_sommerfeld_coefficient_mJ_per_K2_per_mol_of_atoms": 1.13, "density_g_per_cm3": 8.67, "volume_Å3_per_atom": 17.0, "magnetic_order": "none", "formation_energy_with_spin_orbit_eV_per_atom": -0.207, "band_gap_with_spin_orbit_eV": 0.0, "states_at_fermi_level_with_spin_orbit_per_eV_per_atom": 0.48, "dimensions_of_bonding": 3, "is_polar": false, "nearest_neighbours_Å": {"Ni–Ni": 2.52, "Ni–Sn": 2.6}, "neighbours": {"Ni": "2 Ni at 2.52 Å and 6 Sn at 2.60 Å", "Sn": "6 Ni at 2.60 Å"}, "shortest_distances_of_other_pairs_Å": {"Sn–Sn": 3.4}, "lowest_mixture_of_other_formulas": [{"formula": "Ni6Sn5", "space_group": "C2/c", "share_of_atoms": 0.917, "formation_energy_eV_per_atom": -0.226, "structure_is_from": "our own calculations"}, {"formula": "Sn", "share_of_atoms": 0.083}], "energy_above_that_mixture_meV_per_atom": -3}, "measured": ["Measured on NiSn (phase not stated): formation enthalpy -62.7 kJ/mol (298 K).", "Measured on NiSn (phase not stated): formation enthalpy -62.7 kJ/mol, or -0.325 eV/atom (298 K).", "Measured: volume 18.18 Å³/atom (diffraction)."], "structure": {"cell": {"a": 3.948, "c": 5.038}, "sites": [["Ni", "2a", 0, 0, 0], ["Sn", "2c", "1/3", "2/3", 0.25]], "relaxed_in": "r²SCAN", "before_relaxation": {"source": "a calculated one from the Open Quantum Materials Database", "space_group": "P6_3/mmc", "cell": {"a": 3.988, "c": 5.088}, "sites": [["Ni", "2a", 0, 0, 0], ["Sn", "2c", "1/3", "2/3", 0.25]]}}, "notes_on_the_results": {"notes": ["Another structure of this formula, a measured one (COD 1523255) in space group Pbam, lies 18 meV per atom above the crystal.", "The relaxed crystal is itself among the listed phases, and the Materials Project or the COD lists a sample in its space group.", "No lower state came from starting with parallel spins."]}, "run_times": {"relaxation_and_ground_state": ["The learned potential PET-OMat, first guess at the structure, which DFT may not use (4 atoms): 11 s on 4 vCPUs (AMD EPYC).", "r²SCAN single point, 4 runs (4 atoms): from 6 s (180 k-points, spin-polarised) to 9 s (567 k-points, spin-polarised, light settings) on 4 vCPUs, summing to 30 s.", "r²SCAN relaxation (4 atoms, 800 k-points, 6 steps): 18 s on 4 vCPUs (Intel Xeon).", "r²SCAN relaxation (4 atoms, 3,757 k-points, 4 steps): 8 s on 16 vCPUs (AMD EPYC).", "r²SCAN single point with band energies (4 atoms, 800 k-points, bands at 255 k-points): 11 s on 4 vCPUs (AMD EPYC).", "r²SCAN single point with density of states (4 atoms, 2,700 k-points): 12 s on 4 vCPUs (AMD EPYC).", "r²SCAN+SOC single point with density of states (4 atoms, 2,700 k-points): 17 s on 16 vCPUs (AMD EPYC).", "Together these used 12 vCPU-minutes."]}}